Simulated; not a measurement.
{"formula": "RbSrTaO4", "space_group": "P2_1/m", "property": "refractive index and optical absorption", "method": {"name": "r²SCAN by independent particles, moved to HSE06's gap, without excitons, local fields, phonons or spin–orbit coupling", "program": "dft", "known_error": "In our tests on 54 crystals with direct gaps over 1.2 eV, it missed the refractive index measured below the gap by 3% on average, while Abbe numbers were about a quarter too high, and absorption near the edge was often only half the measured."}, "notes": ["The onsets share the error of HSE06's gap. In our tests on 35 oxides of early transition metals to which it gave over 4 eV, HSE06's gap was always wider than the measured one, mostly an edge of absorption, by 1.0 eV on average.", "The remaining notes are on the crystal's structure and ground state.", "In a wide-gap oxide of Ti, V, Nb, Ta, Mo or W, the gap in r²SCAN is typically 0 to 15% below the measured edge of absorption, by our tests."], "values": {"refractive_index_at_long_wavelengths": 1.67, "electronic_permittivity": 2.79, "refractive_index_at_589_nm": 1.69, "refractive_index_at_589_nm_by_polarisation": {"along b": 1.66, "nearly perpendicular to the ab plane": 1.68, "at 3° from a": 1.73}, "birefringence_at_long_wavelengths": 0.064, "birefringence_at_589_nm": 0.068, "abbe_number": 46, "onset_of_direct_absorption_at_1_per_μm_eV": 5.97, "onset_above_band_gap_eV": 0.43, "onset_of_direct_absorption_at_10_per_μm_eV": 7.18, "direct_absorption_at_589_nm_per_μm": 0, "efficiency_of_an_ideal_solar_cell_0.5_μm_thick_by_direct_absorption_percent": 0.0}, "structure": {"cell": {"a": 6.407, "b": 6.32, "c": 7.631, "beta": 105.38}, "sites": [["Rb", "2e", 0.2007, 0.25, 0.4252], ["Sr", "2e", 0.3032, 0.25, 0.9465], ["Ta", "2e", 0.7718, 0.25, 0.8379], ["O", "2e", 0.9617, 0.25, 0.0646], ["O", "2e", 0.9517, 0.25, 0.6835], ["O", "4f", 0.4183, 0.5225, 0.1825]], "relaxed_in": "r²SCAN", "starting_structure": "a calculated one from the Alexandria database"}, "ground_state": {"method": "r²SCAN", "program": "dft", "energy_above_hull_meV_per_atom": 128, "magnetic_order": "none"}, "notes_on_the_results": {"notes": ["Every transition is moved up by 0.89 eV, which makes the least direct gap 5.55 eV, as in HSE06. That is also its band gap, to within 0.02 eV.", "The transition across r²SCAN's least direct gap, at Γ, is weak: its Kane energy 2|p|²/m is 0.46 eV, as a mean over polarisations. The first transition at that point whose mean Kane energy is 1 eV or more lies 1.81 eV higher.", "Direct absorption that is under 1 per μm, but can still matter in a thick piece, begins at the least direct gap of 5.55 eV.", "Some polarisation reaches 1 per μm at 5.59 eV, and at 6.42 eV all of them do, a spread of 0.83 eV. The first polarisation lies along b and the last nearly perpendicular to the bc plane, 90° apart.", "Up to 13 eV, the mean ε₂, smoothed by 0.1 eV, has peaks of 3.7 at 7.6 eV and 4.3 at 9.6 eV."]}, "run_times": {"this_property": ["HSE06 single point with band energies (14 atoms, 3×3×3 k-mesh, bands at 7 k-points): 29 s on 16 vCPUs (Intel Xeon).", "r²SCAN single point with independent-particle optics (14 atoms, 60 k-points, 30-point k-mesh for the optics, 133 bands, k·p interpolation between the k-points): 2.1 min on 4 vCPUs (Intel Xeon).", "r²SCAN single point with independent-particle optics (14 atoms, 60 k-points, 1 k-point for the optics, 54 empty bands): 47 s on 4 vCPUs (Intel Xeon).", "Together these used 19 vCPU-minutes."]}}